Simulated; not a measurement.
{"formula": "RbAgPbCl6", "space_group": "P312", "property": "relaxed structure and formation energy", "method": {"name": "r²SCAN+rVV10", "program": "dft"}, "notes": ["A learned potential took the relaxation's first steps, and DFT finished it. No distortion of lower symmetry was looked for, except any that an order of spins or orbitals brings, so the crystal may be unstable against one.", "The values with spin–orbit coupling rest on a further run, with no atom moved. All the others leave it out. In our tests on four compounds of Pb, formation energies lay 0.12 eV per atom below measured enthalpies on average without the coupling, and 0.03 below with it.", "The hull is built from a list of measured and predicted phases of these elements, in the same method. Most of those were relaxed by a learned potential and then loosely by DFT, which in a few left the potential's cell as it was.", "In our tests the cohesive energies of 22 transition metals missed by 0.4 eV per atom on average, and a compound carries its elements' errors in proportion.", "Without spin–orbit coupling, which lowers free atoms of Tl, Pb, Bi and Po, the cohesive energy is too high.", "The formation energy is relative to bcc Rb, fcc Ag, fcc Pb and Cl₂ molecules.", "Our list of phases has no other structure of this formula, so none was compared.", "r²SCAN+rVV10 puts Cu's and Ag's filled d levels too high, so such a compound's gap is typically 1 to 2 eV too narrow, and can close."], "structure": {"cell": {"a": 6.875, "c": 6.947}, "sites": [["Rb", "1a", 0, 0, 0], ["Ag", "1d", "1/3", "2/3", 0.5], ["Pb", "1f", "2/3", "1/3", 0.5], ["Cl", "6l", 0.3791, 0.0188, 0.7138]], "relaxed_in": "r²SCAN+rVV10", "before_relaxation": {"source": "a calculated one from the Alexandria database", "space_group": "P312", "cell": {"a": 7.032, "c": 7.185}, "sites": [["Rb", "1a", 0, 0, 0], ["Ag", "1d", "1/3", "2/3", 0.5], ["Pb", "1f", "2/3", "1/3", 0.5], ["Cl", "6l", 0.3816, 0.0201, 0.7083]]}}, "values": {"formation_energy_eV_per_atom": -1.175, "energy_above_hull_meV_per_atom": 95, "cohesive_energy_eV_per_atom": 2.84, "band_gap_eV": 0.71, "gap_is_direct": false, "least_direct_gap_eV": 0.75, "density_g_per_cm3": 3.58, "volume_Å3_per_atom": 31.6, "magnetic_order": "none", "formation_energy_with_spin_orbit_eV_per_atom": -1.149, "band_gap_with_spin_orbit_eV": 0.7, "least_direct_gap_with_spin_orbit_eV": 0.75, "dimensions_of_bonding": 3, "is_polar": false, "nearest_neighbours_Å": {"Pb–Cl": 2.55, "Ag–Cl": 2.72, "Rb–Cl": 3.23}, "neighbours": {"Rb": "6 Cl at 3.23 Å [RbCl₆ octahedron, angles 86 to 97°]", "Ag": "6 Cl at 2.72 Å [AgCl₆ octahedron, angles 79 to 96°]", "Pb": "6 Cl at 2.55 Å [PbCl₆ octahedron, angles 86 to 96°]", "Cl": "1 Pb at 2.55 Å, 1 Ag at 2.72 Å (Pb–Cl–Ag 98°) and 1 Rb at 3.23 Å"}, "shortest_distances_of_other_pairs_Å": {"Ag–Pb": 3.97}, "lowest_mixture_of_other_formulas": [{"formula": "RbAgCl3", "space_group": "Pm-3m", "share_of_atoms": 0.556, "formation_energy_eV_per_atom": -1.366, "structure_is_from": "the Materials Project"}, {"formula": "PbCl2", "space_group": "Pnma", "share_of_atoms": 0.333, "formation_energy_eV_per_atom": -1.464, "structure_is_from": "the Materials Project"}, {"formula": "Cl2", "space_group": "Cmce", "share_of_atoms": 0.111, "formation_energy_eV_per_atom": -0.207, "structure_is_from": "the Materials Project"}], "energy_above_that_mixture_meV_per_atom": 95}, "notes_on_the_results": {"notes": ["Through its 6 Cl, Ag shares edges with 3 Pb. Through its 6 Cl, Pb shares edges with 3 Ag. That count leaves out Rb.", "No moments survive from a start with parallel spins.", "The band gap is indirect, from a point near k = (0.34, 0.32, 0.17) to Γ. The least direct gap lies at Γ. Here k is in the reciprocal axes of the conventional cell.", "Spin–orbit coupling changes the gap by at most a third, and on average narrows the direct gaps by under a third of the least one, so the bands are taken not to be inverted by it."], "on_the_method": {"known_error": "On compounds with a large volume per atom in our tests, it missed measured formation enthalpies by 0.06 eV per atom and volumes by 1.7% on average. Its competing phases and elements may have used any of our builds. Put on one zero, their energies agreed within 0.13 meV per atom in nine of ten, but about one magnetic run in fifty ended in another state."}}, "run_times": {"relaxation_and_ground_state": ["The learned potential PET-MAD, first guess at the structure, which DFT may not use (9 atoms): 12 s on 4 vCPUs (Intel Xeon).", "r²SCAN+rVV10 single point, 4 runs (9 atoms): from 12 s (4×4×4 k-mesh) to 40 s (192 k-points) on 4 vCPUs (Intel Xeon), summing to 97 s.", "r²SCAN+rVV10 relaxation (9 atoms, 81 k-points, 7 steps): 22 s on 16 vCPUs (Intel Xeon).", "r²SCAN+rVV10 single point with band energies (9 atoms, 96 k-points, bands at 65 k-points): 14 s on 16 vCPUs (Intel Xeon).", "r²SCAN+rVV10 single point with band energies, 2 runs (9 atoms, 96 k-points, bands at 21 k-points): 21 to 22 s each on 4 vCPUs (Intel Xeon).", "r²SCAN+rVV10+SOC single point with band energies, 2 runs (9 atoms, 4×4×4 k-mesh): 16 s (bands at 11 k-points) and 19 s (with a search for the band edges over many further k-points) on 16 vCPUs (Intel Xeon).", "Together these used 29 vCPU-minutes."]}}